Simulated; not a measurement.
{"formula": "Rb2UBr4Cl2", "space_group": "C2/m", "property": "orbital make-up of the electronic states", "method": {"name": "r²SCAN+U (U = 1 eV on uranium), with Löwdin's projections of the states", "program": "dft", "known_error": "We haven't tested it with a U on an f shell, and without a U another choice of orbitals often changes a share by 10 to 60% of itself, and typically moves a centre by 0.1 eV, or by 0.3 for an early metal's d and 0.7 for a metal's p."}, "notes": ["The DFT code projects the states on free atoms' orbitals, made orthogonal by Löwdin's method, and our own script averages over energy, so counts and shares are approximate.", "A shell's centre is the mean energy of the middle 80% of its filled states, over all its element's atoms, and its marks are the means around their 10% and 90% points. Its count includes its share of the bonds, so a formally empty shell has one too.", "Energies are from the valence-band top, and states are counted down to −12 eV, or −17 for Rb 4p, U 6d, Br 4p and Cl 3p. A shell may have gaps between its marks, so its centre is a mean and needn't be a level. Weight in a distant band can pull a mark far out, and the centre too.", "The U lowers the filled states of the shell that it acts on and raises the empty ones, so these figures depend on its size.", "In reality the 5f states of U are much changed by spin–orbit coupling and by correlation, which are left out, so their figures are only a rough guide.", "The shares of the highest filled and the lowest empty state are means over any states that are degenerate with them. Those within 0.3 eV can differ, since a flatter band nearby can outweigh that state.", "The rest of the states lies in shells that aren't named, such as most elements' outer s, or in no orbital, as between the atoms. Most metals' empty p shells aren't projected on, so their neighbours' counts and shares take in part of that weight.", "The d shell of U is wide enough to take in part of the neighbours' states, so its weight in the filled states can be too high.", "These states are calculated without spin–orbit coupling, which would split Br 4p and Rb 4p.", "The remaining notes are on the crystal's structure and ground state.", "The ground state's moments on uranium are the spins alone, without the orbital moments that spin–orbit coupling brings. The real moments on uranium, and their order, may be quite different, or they may vanish.", "In our tests on UO₂, CeO₂ and CeF₃, the gap in r²SCAN+U was about 1 to 3 eV too narrow (against the measured gaps in Chen and Kaltsoyannis, J. Phys. Chem. C 126, 11426, 2022; Lukens et al., Chemical Science, 2023; and Itoh et al., Journal of Luminescence, 2009).", "With spin–orbit coupling a gap in r²SCAN+U is usually too narrow, so it needn't be nearer the real one than the gap without.", "r²SCAN+U can choose the wrong magnetic order, or give one to a crystal that really has none."], "caution": "The crystal's structure or ground state is in some doubt; see the notes after the results.", "values": {"filled_shells": {"Rb 4p": {"electrons_per_atom": 6.0, "centre_eV": -10.14, "lower_mark_eV": -10.2, "upper_mark_eV": -10.1}, "U 6d": {"electrons_per_atom": 2.2, "centre_eV": null, "lower_mark_eV": null, "upper_mark_eV": -2.1}, "U 5f": {"electrons_per_atom": 2.8, "centre_eV": -0.78, "lower_mark_eV": -2.3, "upper_mark_eV": -0.1}, "Br 4p": {"electrons_per_atom": 5.4, "centre_eV": -1.91, "lower_mark_eV": -3.0, "upper_mark_eV": -1.2}, "Cl 3p": {"electrons_per_atom": 5.4, "centre_eV": -2.59, "lower_mark_eV": -3.6, "upper_mark_eV": -1.5}}, "shares_within_0.3_eV_of_the_valence_band_top_percent": {"U 5f": 81, "Br 4p": 15, "Cl 3p": 3, "the rest": 1}, "shares_within_0.3_eV_of_the_conduction_band_bottom_percent": {"U 5f": 85, "Br 4p": 7, "Cl 3p": 6, "the rest": 2}, "shares_of_the_highest_filled_state_percent": {"U 5f": 72, "Br 4p": 23, "Cl 3p": 4}, "shares_of_the_lowest_empty_state_percent": {"U 5f": 88, "Br 4p": 5, "Cl 3p": 4, "the rest": 3}, "other_spins_edge_below_the_valence_band_top_eV": 0.95, "other_spins_edge_above_the_conduction_band_bottom_eV": 0.93, "top_and_bottom_have_opposite_spins": false}, "structure": {"cell": {"a": 12.86, "b": 7.789, "c": 6.35, "beta": 96.35}, "sites": [["Rb", "4i", 0.3398, 0, 0.7205], ["U", "2a", 0, 0, 0], ["Br", "8j", 0.0998, 0.2571, 0.7874], ["Cl", "4i", 0.1558, 0, 0.2967]], "relaxed_in": "r²SCAN+U (U = 1 eV on uranium)", "starting_structure": "a calculated one from the Alexandria database"}, "ground_state": {"method": "r²SCAN+U", "program": "dft", "energy_above_hull_meV_per_atom": 6, "magnetic_order": "ferromagnetic", "kind_of_order_is_decided_in_this_method": false}, "notes_on_the_results": {"notes": ["Part of U 6d lies far down, among the s bands, which pull its lower mark down to −14.4 eV, and can pull its centre too, which comes out at −4.66 eV, so neither is given as a value.", "The highest energy at which Rb 4p holds most of the states is −10.11 eV, and the next band begins 6.25 eV above that.", "The remaining notes are on the crystal's structure and ground state.", "The magnetic order is undecided, since the lowest states are too close to rank with confidence.", "The gap depends on the order: in r²SCAN+U and on the same k-points, another state, with opposed spins and no net moment, has a gap that is 0.10 eV wider.", "The electrons with a U may settle in several states, and this is the lowest that a search found in this cell."]}, "run_times": {"this_property": ["r²SCAN+U single point with density of states (9 atoms, 4×4×4 k-mesh, 9×9×9 k-mesh for the density of states, spin-polarised): 43 s on 16 vCPUs (Intel Xeon)."]}}